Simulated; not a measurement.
{"formula": "C28H26N4O10S2", "space_group": "P-1", "property": "band gap", "method": {"name": "HSE06, without phonons or spin–orbit coupling, but for the values that name the coupling", "program": "dft", "known_error": ""}, "notes": ["Coordinates of k are in the reciprocal axes of the conventional cell."], "values": {"band_gap_eV": 2.63, "gap_type": "direct", "valence_top_at": "zone-boundary point k = (0.5, 0.5, 0.5)", "conduction_bottom_at": "zone-boundary point k = (0.5, 0.5, 0.5)", "least_direct_gap_eV": 2.63, "band_gap_with_spin_orbit_eV": 2.63}, "structure": {"cell": {"a": 5.484, "b": 7.868, "c": 15.741, "alpha": 81.38, "beta": 86.98, "gamma": 77.84}, "sites": [["C", "2i", 0.0018, 0.0201, 0.2684], ["C", "2i", 0.1253, 0.0698, 0.1939], ["C", "2i", 0.1551, 0.1672, 0.993], ["C", "2i", 0.1935, 0.6838, 0.8416], ["C", "2i", 0.1813, 0.2695, 0.065], ["C", "2i", 0.2255, 0.8754, 0.7095], ["C", "2i", 0.2568, 0.5607, 0.527], ["C", "2i", 0.3262, 0.7276, 0.7677], ["C", "2i", 0.3109, 0.3541, 0.6628], ["C", "2i", 0.3311, 0.1993, 0.9172], ["C", "2i", 0.3434, 0.9218, 0.6271], ["C", "2i", 0.3417, 0.6327, 0.4482], ["C", "2i", 0.3802, 0.0533, 0.4973], ["C", "2i", 0.4136, 0.4278, 0.5792], ["H", "2i", 0.0354, 0.799, 0.0308], ["H", "2i", 0.083, 0.9005, 0.3088], ["H", "2i", 0.0672, 0.6048, 0.5492], ["H", "2i", 0.0861, 0.5941, 0.219], ["H", "2i", 0.1226, 0.4106, 0.0478], ["H", "2i", 0.1961, 0.0264, 0.0162], ["H", "2i", 0.2607, 0.5671, 0.8869], ["H", "2i", 0.2171, 0.7348, 0.4085], ["H", "2i", 0.3044, 0.9964, 0.1744], ["H", "2i", 0.2905, 0.6199, 0.1471], ["H", "2i", 0.3742, 0.2435, 0.0851], ["H", "2i", 0.3972, 0.1993, 0.7723], ["H", "2i", 0.5053, 0.6418, 0.7574], ["O", "2i", 0.0884, 0.3952, 0.6814], ["O", "2i", 0.1785, 0.5429, 0.1714], ["O", "2i", 0.3123, 0.1194, 0.8542], ["O", "2i", 0.4809, 0.2969, 0.9219], ["O", "2i", 0.4763, 0.2449, 0.7127], ["N", "2i", 0.0307, 0.2178, 0.1413], ["N", "2i", 0.2271, 0.0402, 0.566], ["S", "2i", 0.3496, 0.1789, 0.3978]], "relaxed_in": "r²SCAN+rVV10", "starting_structure": "a measured one from the Crystallography Open Database"}, "ground_state": {"method": "r²SCAN+rVV10", "program": "dft", "energy_above_hull_meV_per_atom": 201, "band_gap_eV": 2.04, "magnetic_order": "none"}, "notes_on_the_results": {"notes": ["The valence bands are as high at the zone-boundary point k = (0.5, 0.5, 0), to within 0.01 eV.", "Spin–orbit coupling doesn't change the gap in r²SCAN on this structure, and so is taken not to change HSE06's.", "The remaining notes are on the crystal's structure and ground state.", "Its volume ends 6% smaller than in the measured structure from which it began. The calculation leaves out thermal and zero-point expansion."]}, "run_times": {"this_property": ["HSE06 single point with band energies (70 atoms, 18 k-points, bands at 6 k-points): 63 s on 32 vCPUs (Intel Xeon).", "r²SCAN single point, 2 runs (70 atoms): 18 s (18 k-points) and 57 s (72 k-points) on 16 vCPUs (Intel Xeon).", "r²SCAN single point with band energies, 2 runs (70 atoms, 18 k-points): 29 s (bands at 40 k-points) and 53 s (bands at 72 k-points) on 16 vCPUs (Intel Xeon).", "r²SCAN+SOC single point with band energies (70 atoms, 18 k-points, with a search for the band edges over many further k-points): 61 s on 16 vCPUs (Intel Xeon).", "Together these used 92 vCPU-minutes.", "Of these, the runs added for a study of the band edges with spin–orbit coupling (methods run: r²SCAN, r²SCAN+SOC) used 58 vCPU-minutes.", "A calculation may also rest on runs that weren't added for it."]}}